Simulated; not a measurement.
{"formula": "NaGdTe4", "space_group": "P4/nbm", "property": "magnetic ordering temperature, exchange couplings and magnons", "method": {"name": "r²SCAN+rVV10 fit to collinear orders' energies, with a classical Monte Carlo", "program": "The DFT code and UppASD 6.0.2", "known_error": "Our tests had too few crystals with such spins to give its error."}, "notes": ["The couplings are from the energies of collinear orders, with the relaxed crystal held. 13 runs were made, in cells of up to 24 atoms. The k-meshes have 27 to 54 points.", "The Curie–Weiss temperature is much rougher than an ordering temperature, and can have the wrong sign where couplings compete.", "A coupling's neighbours are the number of such pairs that an atom of its first site has, on average.", "With the same couplings, quantum spins S would have mean-field and Curie–Weiss temperatures (S + 1)/S times as large as these classical ones.", "The model leaves out the spins' dipolar energy, which matters where they order at a few kelvin.", "The values leave out spin–orbit coupling.", "The remaining notes are on the crystal's structure and ground state.", "r²SCAN+rVV10 can choose the wrong magnetic order, or give one to a crystal that really has none."], "caution": "Some of these results are doubtful; see the notes after them.", "values": {"neel_temperature_K": 3.4, "mean_field_temperature_K": 8.4, "curie_weiss_temperature_K": -17, "model_keeps_the_order": true, "magnon_bandwidth_meV": 0.94, "fastest_magnon_speed_km_per_s": 0.68, "mean_spins_with_what_they_induce_μB": {"Gd": 7.0}, "chief_couplings": [{"pair": "Gd–Gd", "distance_Å": 4.81, "neighbours": 4, "spins": "half opposed", "J_meV": -0.56}, {"pair": "Gd–Gd", "distance_Å": 6.81, "neighbours": 4, "spins": "opposed", "J_meV": -0.54}]}, "structure": {"origin_choice": 2, "cell": {"a": 6.806, "c": 7.957}, "sites": [["Na", "2a", 0.25, 0.25, 0], ["Gd", "2b", 0.25, 0.25, 0.5], ["Te", "8m", 0.1049, 0.8951, 0.2639]], "relaxed_in": "r²SCAN+rVV10", "starting_structure": "a calculated one, made by putting other elements into a structure from the Materials Project or the Crystallography Open Database and relaxing it with the learned potential PET-OMat"}, "ground_state": {"method": "r²SCAN+rVV10", "program": "dft", "energy_above_hull_meV_per_atom": 17, "magnetic_order": "antiferromagnetic"}, "notes_on_the_results": {"notes": ["They are fitted to E = −Σ J e·e over pairs of unit vectors, so a positive J favours parallel spins. There are 4 couplings, out to 9.3 Å, which take in those of longer bonds. Of the couplings, 2 are too small to tell from none, and taken as none. The fit misses the energies by 0.10 meV per spin, where those energies span 3.5 meV per spin. So large a misfit could hide weak couplings that matter, so the results are rough.", "All of one atom's couplings add up to: Gd +2.18 meV. In such a sum each counts as positive where it favours this order. In the model, parallel spins lie 3.3 meV per spin above this order, with the structure held.", "In the model this order is stable against every small turn, so no spiral, canting or other order lies lower.", "In one direction its order has next to no stiffness, since its layers or chains are hardly coupled or since couplings cancel, and a lone layer or chain of such spins never quite orders. So the Monte Carlo's figure is only an estimate: the temperature at which the order spreads across the finite sample that was simulated, or across one of its layers. Whether and where the real crystal orders would depend on its anisotropy and on quantum fluctuations, which are left out. Couplings that oppose this order cancel 34% of those that favour it. The Monte Carlo's figure is sensitive to errors in that share.", "The magnons are from linear spin-wave theory without anisotropy. The lowest branch's long waves travel at up to 0.39 km/s. Another branch, with little or no gap, reaches 0.68 km/s, by the same theory in our own scripts. The second is taken as the magnons' speed.", "The remaining notes are on the crystal's structure and ground state.", "In r²SCAN+rVV10, a gap as narrow as this crystal's is often half the real one, or less."]}, "run_times": {"this_property": ["r²SCAN+rVV10 single point, 11 runs (24 atoms, spin-polarised): from 15 s (3×3×3 k-mesh) to 48 s (32 k-points) on 16 vCPUs (Intel Xeon), summing to 5.0 min.", "r²SCAN+rVV10 single point, 2 runs (12 atoms, 54 k-points, spin-polarised): 33 to 45 s each on 4 vCPUs (Intel Xeon).", "UppASD, classical Heisenberg Monte Carlo temperature scan with the model's ground state and spin waves (4 spins and 16 couplings per cell, supercells of some thousands of spins): 34 s on 16 vCPUs (AMD EPYC).", "Together these used 95 vCPU-minutes."]}}